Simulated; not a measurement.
{"series": "The ions of MoCl4L2 (L neutral), in the gas", "what_changes": "the ligand L", "about": "These values are gathered from the members' own records, and the series may have further members that aren't given here. A pair of members is compared in the methods that have both. The methods disagree on it if two put it in opposite orders, each by more than any stated margin, and it's otherwise too close to tell if one is within that margin. Signs are counted likewise. A percentage is null where the mean size is within the margin. Agreement between methods doesn't show that they're right.", "quantities": [{"quantity": "the vertical ionisation energy, in eV", "methods_and_checks": ["Single points in PySCF, in a triple-zeta basis with diffuse functions (quadruple zeta for CCSD(T)), on ωB97X-D3(BJ) structures, with a shared spin–orbit shift and, unless the value is vertical, zero-point energy. A member may never have been made. The check that follows covers only the members that are marked as within it. On 24 measured vertical ionisation energies of transition metals' compounds (d⁰ and d¹⁰ halides and oxides, metallocenes and two carbonyls), ωB97M-V is off by a mean of 0.22 eV (2.3%), which passes the limit of 5% that was set beforehand, as do its trends."], "members": [{"member": "MoCl4(PMe3)2 (L = PMe3, trimethylphosphine)", "note": "ωB97M-V lies 0.34 eV outside the other functionals' range for this value, so the main value is unsure. In smaller compounds of transition metals where it did so, CCSD(T) usually lay towards the others.", "ωB97M-V": 7.98, "PBE0-D3(BJ)": 7.63, "r²SCAN-D4": 7.34, "B2GP-PLYP-D3(BJ)": 7.49}, {"member": "MoCl4(NCMe)2 (L = NCMe, acetonitrile)", "note": "ωB97M-V lies 0.31 eV outside the other functionals' range for this value, so the main value is unsure. In smaller compounds of transition metals where it did so, CCSD(T) usually lay towards the others.", "ωB97M-V": 8.02, "PBE0-D3(BJ)": 7.71, "r²SCAN-D4": 7.4, "B2GP-PLYP-D3(BJ)": 7.54}, {"member": "MoCl4(thf)2 (L = thf, tetrahydrofuran)", "note": "ωB97M-V lies 0.37 eV outside the other functionals' range for this value, so the main value is unsure. In smaller compounds of transition metals where it did so, CCSD(T) usually lay towards the others.", "ωB97M-V": 7.79, "PBE0-D3(BJ)": 7.42, "r²SCAN-D4": 7.04, "B2GP-PLYP-D3(BJ)": 7.25}], "agreement": {"margin": 0.05, "all methods": {"on_each_member's_sign": {"agree": 3, "disagree": 0}, "on_each_pair's_order": {"agree": 2, "disagree": 0, "too_close_to_tell": 1}}, "PBE0-D3(BJ) against ωB97M-V": {"on_each_member's_sign": {"agree": 3, "disagree": 0}, "on_each_pair's_order": {"agree": 2, "disagree": 0, "too_close_to_tell": 1}, "mean_difference": -0.343, "mean_absolute_difference_as_percent_of_the_mean_size": 4.3, "mean_absolute_difference_in_changes_between_members_as_percent_of_their_mean_size": 26.1}, "r²SCAN-D4 against ωB97M-V": {"on_each_member's_sign": {"agree": 3, "disagree": 0}, "on_each_pair's_order": {"agree": 2, "disagree": 0, "too_close_to_tell": 1}, "mean_difference": -0.67, "mean_absolute_difference_as_percent_of_the_mean_size": 8.4, "mean_absolute_difference_in_changes_between_members_as_percent_of_their_mean_size": 56.5}, "B2GP-PLYP-D3(BJ) against ωB97M-V": {"on_each_member's_sign": {"agree": 3, "disagree": 0}, "on_each_pair's_order": {"agree": 2, "disagree": 0, "too_close_to_tell": 1}, "mean_difference": -0.503, "mean_absolute_difference_as_percent_of_the_mean_size": 6.3, "mean_absolute_difference_in_changes_between_members_as_percent_of_their_mean_size": 26.1}}}, {"quantity": "the adiabatic ionisation energy, in eV", "methods_and_checks": ["Single points in PySCF, in a triple-zeta basis with diffuse functions (quadruple zeta for CCSD(T)), on ωB97X-D3(BJ) structures, with a shared spin–orbit shift and, unless the value is vertical, zero-point energy. A member may never have been made. Each ion has the lowest form that any start reached. Other isomers weren't searched for, and may lie lower. The check that follows covers only the members that are marked as within it. On 23 measured adiabatic ionisation energies of transition metals' compounds (small oxides, carbonyls, Cp compounds and three monofluorides), ωB97M-V is off by a mean of 0.22 eV (2.9%), which passes the limit of 5% that was set beforehand, as do its trends."], "members": [{"member": "MoCl4(PMe3)2 (L = PMe3, trimethylphosphine)", "ωB97M-V": 7.4, "PBE0-D3(BJ)": 7.14, "r²SCAN-D4": 7.04, "B2GP-PLYP-D3(BJ)": 6.99}, {"member": "MoCl4(NCMe)2 (L = NCMe, acetonitrile)", "ωB97M-V": 7.52, "PBE0-D3(BJ)": 7.32, "r²SCAN-D4": 7.16, "B2GP-PLYP-D3(BJ)": 7.12}, {"member": "MoCl4(thf)2 (L = thf, tetrahydrofuran)", "note": "ωB97M-V lies 0.34 eV outside the other functionals' range for this value, so the main value is unsure. In smaller compounds of transition metals where it did so, CCSD(T) usually lay towards the others.", "ωB97M-V": 7.63, "PBE0-D3(BJ)": 7.29, "r²SCAN-D4": 6.99, "B2GP-PLYP-D3(BJ)": 7.15}], "agreement": {"margin": 0.05, "all methods": {"on_each_member's_sign": {"agree": 3, "disagree": 0}, "on_each_pair's_order": {"agree": 1, "disagree": 1, "too_close_to_tell": 1}}, "PBE0-D3(BJ) against ωB97M-V": {"on_each_member's_sign": {"agree": 3, "disagree": 0}, "on_each_pair's_order": {"agree": 2, "disagree": 0, "too_close_to_tell": 1}, "mean_difference": -0.267, "mean_absolute_difference_as_percent_of_the_mean_size": 3.5, "mean_absolute_difference_in_changes_between_members_as_percent_of_their_mean_size": 60.9}, "r²SCAN-D4 against ωB97M-V": {"on_each_member's_sign": {"agree": 3, "disagree": 0}, "on_each_pair's_order": {"agree": 1, "disagree": 1, "too_close_to_tell": 1}, "mean_difference": -0.453, "mean_absolute_difference_as_percent_of_the_mean_size": 6.0, "mean_absolute_difference_in_changes_between_members_as_percent_of_their_mean_size": 121.7}, "B2GP-PLYP-D3(BJ) against ωB97M-V": {"on_each_member's_sign": {"agree": 3, "disagree": 0}, "on_each_pair's_order": {"agree": 2, "disagree": 0, "too_close_to_tell": 1}, "mean_difference": -0.43, "mean_absolute_difference_as_percent_of_the_mean_size": 5.7, "mean_absolute_difference_in_changes_between_members_as_percent_of_their_mean_size": 34.8}}}, {"quantity": "the adiabatic electron affinity, in eV", "methods_and_checks": ["Single points in PySCF, in a triple-zeta basis with diffuse functions (quadruple zeta for CCSD(T)), on ωB97X-D3(BJ) structures, with a shared spin–orbit shift and, unless the value is vertical, zero-point energy. A member may never have been made. Each ion has the lowest form that any start reached. Other isomers weren't searched for, and may lie lower. The check that follows covers only the members that are marked as within it. On 36 measured adiabatic electron affinities of transition metals' compounds (mostly oxides and carbonyls, with only two halides), ωB97M-V is off by a mean of 0.20 eV (9.8%), which passes the limit of 12% that was set beforehand, as do its trends."], "members": [{"member": "MoCl4(PMe3)2 (L = PMe3, trimethylphosphine)", "ωB97M-V": 2.9, "PBE0-D3(BJ)": 2.63, "r²SCAN-D4": 2.52, "B2GP-PLYP-D3(BJ)": 2.62}, {"member": "MoCl4(NCMe)2 (L = NCMe, acetonitrile)", "ωB97M-V": 2.69, "PBE0-D3(BJ)": 2.47, "r²SCAN-D4": 2.36, "B2GP-PLYP-D3(BJ)": 2.47}, {"member": "MoCl4(thf)2 (L = thf, tetrahydrofuran)", "ωB97M-V": 2.97, "PBE0-D3(BJ)": 2.7, "r²SCAN-D4": 2.52, "B2GP-PLYP-D3(BJ)": 2.69}], "agreement": {"margin": 0.05, "all methods": {"on_each_member's_sign": {"agree": 3, "disagree": 0}, "on_each_pair's_order": {"agree": 2, "disagree": 0, "too_close_to_tell": 1}}, "PBE0-D3(BJ) against ωB97M-V": {"on_each_member's_sign": {"agree": 3, "disagree": 0}, "on_each_pair's_order": {"agree": 3, "disagree": 0}, "mean_difference": -0.253, "mean_absolute_difference_as_percent_of_the_mean_size": 8.9, "mean_absolute_difference_in_changes_between_members_as_percent_of_their_mean_size": 17.9}, "r²SCAN-D4 against ωB97M-V": {"on_each_member's_sign": {"agree": 3, "disagree": 0}, "on_each_pair's_order": {"agree": 2, "disagree": 0, "too_close_to_tell": 1}, "mean_difference": -0.387, "mean_absolute_difference_as_percent_of_the_mean_size": 13.6, "mean_absolute_difference_in_changes_between_members_as_percent_of_their_mean_size": 42.9}, "B2GP-PLYP-D3(BJ) against ωB97M-V": {"on_each_member's_sign": {"agree": 3, "disagree": 0}, "on_each_pair's_order": {"agree": 3, "disagree": 0}, "mean_difference": -0.26, "mean_absolute_difference_as_percent_of_the_mean_size": 9.1, "mean_absolute_difference_in_changes_between_members_as_percent_of_their_mean_size": 21.4}}}, {"quantity": "the peak of the total cross section for ionisation by electrons, in Å²", "methods_and_checks": ["The binary-encounter-Bethe (BEB) model, on PySCF's Hartree–Fock orbitals with its threshold moved to DFT's ionisation energy, or on G₀W₀'s levels from ωB97X-D3(BJ). Both have core potentials beyond Ne. On 1 measured peak cross section of a transition metal's compound, BEB on Hartree–Fock's levels is off by 0.30 Å² (2.0%), but that is too few to judge."], "members": [{"member": "MoCl4(PMe3)2 (L = PMe3, trimethylphosphine)", "BEB on Hartree–Fock's levels": 41.4, "BEB on G₀W₀'s levels": 48.7}, {"member": "MoCl4(NCMe)2 (L = NCMe, acetonitrile)", "BEB on Hartree–Fock's levels": 30.2, "BEB on G₀W₀'s levels": 35.3}, {"member": "MoCl4(thf)2 (L = thf, tetrahydrofuran)", "BEB on Hartree–Fock's levels": 38.9, "BEB on G₀W₀'s levels": 46.4}], "agreement": {"BEB on G₀W₀'s levels against BEB on Hartree–Fock's levels": {"on_each_member's_sign": {"agree": 3, "disagree": 0}, "on_each_pair's_order": {"agree": 3, "disagree": 0}, "mean_difference": 6.63, "mean_absolute_difference_as_percent_of_the_mean_size": 18.0, "mean_absolute_difference_in_changes_between_members_as_percent_of_their_mean_size": 21.4}}}, {"quantity": "the mean static electronic polarisability, in Å³", "methods_and_checks": ["ωB97M-V without its VV10 term, in PySCF, with all electrons in x2c-TZVPPall and diffuse functions. The polarisability is the electronic part alone, from the dipole in small static fields. The check that follows covers only the members that are marked as within it. On 16 measured polarisabilities (of hydrides, halides, three metallocenes and OsO4), ωB97M-V is off by a mean of 0.31 Å³ (3.6%), which passes the limit of 6% that was set beforehand, as do its trends."], "members": [{"member": "MoCl4(PMe3)2 (L = PMe3, trimethylphosphine)", "ωB97M-V": 34.4}, {"member": "MoCl4(NCMe)2 (L = NCMe, acetonitrile)", "ωB97M-V": 26.0}, {"member": "MoCl4(thf)2 (L = thf, tetrahydrofuran)", "ωB97M-V": 30.7}]}]}